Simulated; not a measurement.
{"formula": "Sc3Pd2Ga9", "space_group": "Immm", "property": "Bader charges", "method": {"name": "r²SCAN, with Bader's analysis of the density", "program": "our DFT code", "known_error": "In our tests on over 100 crystals, our DFT code's and VASP's mean charges of an element differed by 0.01 e in the median, and by about 0.3 e at most, in perchlorates, where our DFT code's match a calculation with all the electrons."}, "notes": ["Sites are numbered by element in the order of the structure's list, and are given only where an element's atoms differ by 0.05 e or more.", "A Bader charge is not an oxidation state: in a salt it's usually smaller, and in an alloy it also counts how the atoms share the space.", "Our own script averages the atoms' charges, and gives any maximum of the density on a bond between two like atoms of a non-metal or metalloid to those atoms.", "Electrons between the atoms, as in an electride, count as an atom's unless the density has a maximum there."], "structure": {"cell": {"a": 4.135, "b": 9.34, "c": 12.095}, "sites": [["Sc", "2a", 0, 0, 0], ["Sc", "4i", 0, 0, 0.2962], ["Pd", "4h", 0, 0.1784, 0.5], ["Ga", "2d", 0.5, 0, 0.5], ["Ga", "8l", 0, 0.285, 0.1404], ["Ga", "8l", 0, 0.3696, 0.3475]], "relaxed_in": "r²SCAN", "starting_structure": "a calculated one from the Alexandria database"}, "values": {"mean_charges_e": {"Sc": 1.51, "Pd": -0.86, "Ga": -0.31}, "charges_of_unlike_sites_e": {"Ga1": 0.08, "Ga2": -0.25, "Ga3": -0.48}, "mean_basin_volumes_Å3": {"Sc": 12.1, "Pd": 19.3, "Ga": 17.6}}, "ground_state": {"method": "r²SCAN", "program": "our DFT code", "energy_above_hull_meV_per_atom": 7, "magnetic_order": "none"}, "run_times": {"this_property": ["Our DFT code, r²SCAN single point with Bader charges (14 atoms, 384 k-points): 21 s on 16 vCPUs (AMD EPYC)."]}}